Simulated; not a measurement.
{"formula": "Cs2ZnGe3Te8", "space_group": "P2_12_12_1", "property": "relaxed structure and ground state", "method": {"name": "r²SCAN", "program": "VASP 6.6.1", "in_general": "The crystal is relaxed with density functional theory in VASP, a plane-wave PAW code, using r²SCAN, a meta-GGA functional, with spin. DFT starts from a learned potential's guess (PET-MAD or PET-OMat) where that lies near the starting structure, and from the starting structure too where the guess goes far. A few collinear magnetic orders are tried wherever a moment survives, and the relaxation keeps the starting symmetry unless such an order lowers it. All this is at 0 K, for perfectly ordered crystals, without zero-point energy, spin–orbit coupling, a Hubbard U or long-range dispersion forces. VASP gives the energies, forces and stresses, and our own optimiser moves the atoms and the cell, with the stress corrected for the finite cutoff.", "caveats": ["Spin–orbit coupling, which is left out, may narrow this gap. In our tests on 257 tellurides, pooled over methods from PBE and r²SCAN to hybrids and G₀W₀, it took 0.2 eV off the gap in the median, and up to 0.6."]}, "structure": {"cell": {"a": 8.252, "b": 13.644, "c": 19.023}, "sites": [["Cs", "4a", 0.2465, 0.1165, 0.4486], ["Cs", "4a", 0.252, 0.8091, 0.3506], ["Zn", "4a", 0.0098, 0.0014, 0.1531], ["Ge", "4a", 0.0037, 0.5147, 0.847], ["Ge", "4a", 0.2375, 0.5624, 0.519], ["Ge", "4a", 0.2386, 0.5579, 0.1769], ["Te", "4a", 0.0076, 0.8917, 0.5456], ["Te", "4a", 0.01, 0.8944, 0.7618], ["Te", "4a", 0.0187, 0.1202, 0.2645], ["Te", "4a", 0.0247, 0.1176, 0.0403], ["Te", "4a", 0.2399, 0.3736, 0.5476], ["Te", "4a", 0.2398, 0.378, 0.3437], ["Te", "4a", 0.2456, 0.1283, 0.6533], ["Te", "4a", 0.2398, 0.3694, 0.148]], "relaxed_in": "r²SCAN", "starting_structure": "a measured one from the Crystallography Open Database", "before_relaxation": {"space_group": "P2_12_12_1", "cell": {"a": 8.134, "b": 13.114, "c": 18.826}, "sites": [["Cs", "4a", 0.2474, 0.1158, 0.4498], ["Cs", "4a", 0.2467, 0.8198, 0.3487], ["Zn", "4a", 0.0118, 0.0002, 0.1543], ["Ge", "4a", 0.004, 0.5141, 0.847], ["Ge", "4a", 0.2366, 0.57, 0.517], ["Ge", "4a", 0.2428, 0.5558, 0.1761], ["Te", "4a", 0.0087, 0.8841, 0.5472], ["Te", "4a", 0.0134, 0.8905, 0.7621], ["Te", "4a", 0.0201, 0.1203, 0.268], ["Te", "4a", 0.0296, 0.1245, 0.0426], ["Te", "4a", 0.2394, 0.3754, 0.5457], ["Te", "4a", 0.2402, 0.3736, 0.3427], ["Te", "4a", 0.2434, 0.1342, 0.6518], ["Te", "4a", 0.2457, 0.3614, 0.1473]]}}, "values": {"volume_Å3_per_atom": 38.25, "density_g_per_cm3": 4.87, "formation_energy_eV_per_atom": -0.505, "cohesive_energy_eV_per_atom": 2.83, "band_gap_eV": 0.78, "least_direct_gap_eV": 0.78, "magnetic_order": "none"}, "measured": ["Measured at an unlisted temperature: a = 8.134 Å, b = 13.114 Å and c = 18.826 Å (Morris et al., Chemistry of Materials, 2013; COD 4001808). The relaxed volume is 6.7% larger. In the measured cell, the relaxed fractional coordinates put every atom within 0.16 Å of its measured place. One Cs atom's nearest Cs in the measured crystal lies at 4.32 Å, and in the relaxed one those two lie 4.59 Å apart. Either the calculation or the measurement may be at fault, since published coordinates are often much less sure than the cell."], "notes_on_the_results": {"notes": ["Relaxed Cs₂ZnGe₃Te₈: space group P2_12_12_1, 56 atoms in the primitive cell, 38.25 Å³ per atom, 4.87 g/cm³", "Neighbours: Cs1 has 9 Te at 3.90 to 4.18 Å. Cs2 has 9 Te at 3.85 to 4.37 Å [2 more Te at 4.80 to 4.94 Å]. Zn has 4 Te (1 at 2.66, 2 at 2.67 and 1 at 2.68 Å) [ZnTe₄ tetrahedron, angles 100 to 115°]. Ge1, Ge2 and Ge3 have 4 Te at 2.54 to 2.65 Å [GeTe₄ tetrahedron, angles 99 to 116°]. Te1 and Te5 have 2 Ge at 2.62 to 2.65 Å (81 to 100° apart) and 3 Cs at 3.98 to 4.37 Å. Te2 and Te8 have 2 Ge at 2.61 to 2.64 Å (81 to 99° apart) and 2 Cs at 4.08 to 4.27 Å. Te3 and Te7 have 1 Ge at 2.54 to 2.58 Å, 1 Zn at 2.67 to 2.68 Å (Ge–Te–Zn 97 to 102°) and 2 Cs at 3.85 to 4.05 Å. Te4 has 1 Ge at 2.55 Å, 1 Zn at 2.67 Å (Ge–Te–Zn 98°) and 3 Cs (1 at 4.04, 1 at 4.10 and 1 at 4.17 Å). Te6 has 1 Ge at 2.57 Å, 1 Zn at 2.66 Å (Ge–Te–Zn 106°) and 1 Cs at 4.09 Å. The shortest Ge–Ge distance is 3.43 Å and Zn–Ge 3.91 Å.", "Formation energy: −0.505 eV per atom, from bcc Cs (space group Im-3m), hcp Zn (space group P6_3/mmc), Ge (space group Fd-3m) and trigonal Te (space group P3_121).", "Magnetism: no moments survive from a start with parallel spins.", "Band gap (r²SCAN): 0.78 eV, direct, at a point near k = (0, 0.17, 0). Spin–orbit coupling, which is left out, may narrow this gap. In our tests on 257 tellurides, pooled over methods from PBE and r²SCAN to hybrids and G₀W₀, it took 0.2 eV off the gap in the median, and up to 0.6. Here k is in the reciprocal axes of the conventional cell."]}, "run_times": {"this_calculation": ["The learned potential PET-MAD, first guess at the structure, which DFT may not use (56 atoms): 23 s on 4 vCPUs (AMD EPYC).", "VASP, r²SCAN single point, 2 runs (56 atoms): 25 min (4 k-points, spin-polarised, light settings) and 32 min (16 k-points) on 16 vCPUs (Intel Xeon).", "The learned potential PET-OMat, finite-difference Hessian to precondition DFT's relaxation, 2 runs (56 atoms): 15 to 24 s each on 4 vCPUs.", "VASP, r²SCAN relaxation, 2 runs (56 atoms): 52 min (12 k-points, 3 steps) and 3.6 h (6 k-points, 10 steps) on 32 vCPUs.", "VASP, r²SCAN single point with band energies (56 atoms, 12 k-points, bands at 57 k-points): 3.2 h on 16 vCPUs (AMD EPYC).", "Together these used 209 vCPU-hours."]}}